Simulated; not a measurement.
{"material": "amorphous Si₈₀Ti₂₀ oxide", "family": "silicate glasses and oxynitrides", "design": {"base": "Si", "second": "Ti", "second_percent": 20, "third": null, "third_percent": 0, "fourth": null, "fourth_percent": 0, "nitrogen": 0}, "nominal_atomic_percent": {"O": 66.67, "Si": 26.67, "Ti": 6.67}, "method": "One cell of this glass, which learned potentials quenched from the melt and DFT then relaxed. One cell's values scatter about the glass's. Springs kept the hot anions from pairing. So fast a quench leaves more disorder than a real glass has, and the composition may really crystallise or unmix. VASP then calculated the cells in r²SCAN+rVV10 at one k-point, without spin. A cell counts as relaxed if no force is over 0.15 eV/Å. A learned potential proposes how the ions follow a strain or a field, and directions in which it slides are pinned. That can leave one cell's modulus a fifth too high. The moduli are Voigt's averages, an upper bound. Neighbours are counted within 1.32 times the cation's usual distance to its three nearest anions, and their means are over the cations. The mean bond length averages each kind of bond's median. The formation energy is from the elements' crystals and molecules, whose runs had their own cutoff and k-meshes, with no correction. The electrons' responses are plain r²SCAN's. The spectrum is of independent electrons on a finer mesh, with the empty bands raised by HSE06's shift. Tauc's line is fitted where α is 30,000 to 200,000 per cm, and no gap is given where it ends well below the cells' lowest transitions. The index is at 633 nm, from ε∞ in a finite field, with that spectrum's dispersion.", "check_against_measurements": {"summary": "Against measurements on dense films and bulk glasses of oxides and oxynitrides, this method's mean error, and its root-mean-square error in a change, were: density 1% low and 5% (45 cases); Young's modulus 18% low and 21% (29 cases); index 1% high and 3% (34 cases); dielectric constant κ 3% low and 37% (76 cases); Tauc gap 13% low and 23% (31 cases, and 1 with no value). Over amorphous materials of all sorts, they were 1% high and 2% for 50 bond lengths, and 1% high and 13% for 53 coordination numbers. No formation energy or thermal conductivity was compared.", "properties": {"density": {"bar": "met", "least_change_taken_as_resolved": "12%"}, "Young's modulus": {"bar": "missed, with an error in a change of 21% (23% among films), against a bar of 11% and 64% for predicting no change", "least_change_taken_as_resolved": "26%"}, "refractive index": {"bar": "missed, with an error in a change of 4.1% among films, against a bar of 3.5% and 19% for predicting no change", "least_change_taken_as_resolved": "7%"}, "dielectric constant κ": {"bar": "missed, with an error in a change of 37% (45% among films), against a bar of 15% and 90% for predicting no change", "least_change_taken_as_resolved": "45%"}, "Tauc gap": {"bar": "missed, with an error in a change of 23%, against a bar of 9% and 39% for predicting no change", "least_change_taken_as_resolved": "26%"}, "mean bond length": {"bar": "missed, with an error in a change of 2.7% among films, against a bar of 2% and 22% for predicting no change", "least_change_taken_as_resolved": "4%"}, "mean coordination number": {"bar": "missed, with an error in a change of 13% (15% among films), against a bar of 10% and 69% for predicting no change", "least_change_taken_as_resolved": "17%"}}}, "atoms_in_the_cell": {"O": 68, "Si": 27, "Ti": 7}, "density_g_per_cm3": 2.384, "youngs_modulus_gpa": 54.014, "mean_coordination": 4.0, "mean_bond_length_angstrom": 1.662, "formation_energy_ev_per_atom": -3.008, "bulk_modulus_gpa": 30.801, "shear_modulus_gpa": 22.362, "failures": [], "structure_from_the_learned_potential": {"cubic_cell_side_angstrom": 11.472, "positions_angstrom": {"O": [[7.692, 9.845, 1.162], [11.281, 3.152, 5.299], [8.616, 5.07, 3.199], [9.831, 11.449, 1.321], [2.452, 0.726, 5.125], [4.039, 7.269, 2.564], [0.649, 2.855, 0.329], [5.641, 8.232, 0.728], [6.375, 2.527, 8.201], [6.04, 10.05, 8.668], [4.883, 7.501, 5.091], [7.467, 3.065, 1.899], [10.504, 5.517, 7.58], [3.152, 0.528, 2.519], [4.17, 10.871, 7.033], [9.807, 7.512, 9.327], [7.194, 4.92, 11.182], [7.851, 10.6, 4.629], [10.562, 1.372, 10.128], [9.559, 2.649, 3.344], [1.058, 5.39, 5.162], [2.057, 3.15, 3.875], [5.428, 10.968, 1.573], [9.651, 9.664, 10.853], [5.273, 3.129, 10.58], [10.218, 10.153, 3.511], [7.774, 5.091, 8.697], [5.271, 0.01, 4.215], [3.051, 9.951, 0.435], [1.22, 9.284, 10.59], [2.652, 4.494, 10.149], [6.83, 8.517, 6.599], [8.418, 2.752, 6.377], [0.602, 10.106, 1.647], [8.487, 9.533, 8.464], [8.192, 0.375, 10.863], [4.789, 5.55, 0.559], [8.569, 1.053, 8.359], [1.519, 10.081, 6.332], [9.864, 5.083, 10.176], [3.407, 9.405, 4.217], [3.157, 7.475, 10.568], [7.286, 6.518, 4.852], [0.279, 0.817, 3.028], [3.547, 9.794, 9.29], [8.431, 2.898, 10.162], [6.485, 6.329, 2.348], [0.135, 4.462, 2.899], [1.261, 0.418, 11.252], [1.407, 2.312, 9.346], [5.93, 6.073, 7.022], [5.28, 5.464, 9.466], [0.653, 6.269, 9.35], [5.174, 2.026, 2.543], [0.936, 5.836, 0.572], [6.817, 7.548, 9.011], [7.212, 1.674, 4.121], [11.057, 9.688, 8.525], [3.796, 2.91, 8.385], [9.901, 0.53, 5.388], [9.718, 4.077, 1.023], [6.752, 0.65, 6.448], [6.234, 4.177, 3.891], [4.783, 0.725, 9.357], [5.878, 9.005, 3.151], [1.793, 4.402, 7.662], [0.832, 7.503, 6.924], [10.028, 9.399, 5.923]], "Si": [[2.388, 3.518, 8.861], [1.456, 10.388, 0.322], [6.172, 9.514, 1.621], [9.466, 10.503, 4.898], [6.461, 6.04, 8.538], [5.078, 2.311, 9.154], [7.123, 5.537, 3.591], [5.206, 6.831, 1.495], [4.75, 0.459, 2.676], [9.782, 9.125, 9.335], [6.243, 7.179, 5.887], [7.043, 8.915, 8.17], [4.619, 10.775, 8.585], [7.533, 1.781, 7.34], [5.591, 4.714, 10.871], [8.809, 10.679, 0.327], [6.75, 0.299, 4.874], [10.514, 6.104, 9.098], [10.965, 11.022, 2.391], [0.586, 1.739, 10.618], [4.5, 8.319, 3.747], [6.473, 2.752, 3.134], [0.781, 4.051, 4.328], [2.864, 9.049, 10.528], [8.347, 4.487, 10.108], [8.966, 1.416, 9.884], [8.888, 3.718, 2.336]], "Ti": [[1.926, 1.37, 3.566], [0.106, 9.149, 6.884], [9.692, 2.294, 5.108], [3.073, 10.587, 5.622], [1.957, 6.084, 10.597], [0.038, 4.351, 1.127], [0.738, 5.698, 6.923]]}}, "structure_relaxed_by_dft": {"cubic_cell_side_angstrom": 11.497, "positions_angstrom": {"O": [[7.712, 9.882, 1.161], [11.303, 3.151, 5.33], [8.641, 5.071, 3.186], [9.86, 11.473, 1.327], [2.466, 0.724, 5.128], [4.058, 7.299, 2.567], [0.653, 2.847, 0.34], [5.664, 8.252, 0.731], [6.381, 2.525, 8.22], [6.044, 10.072, 8.657], [4.911, 7.525, 5.095], [7.502, 3.054, 1.895], [10.526, 5.54, 7.6], [3.164, 0.52, 2.526], [4.151, 10.893, 7.049], [9.838, 7.548, 9.335], [7.208, 4.931, 11.205], [7.872, 10.621, 4.638], [10.584, 1.381, 10.147], [9.585, 2.645, 3.359], [1.048, 5.404, 5.175], [2.066, 3.153, 3.904], [5.44, 10.99, 1.576], [9.674, 9.7, 10.87], [5.28, 3.144, 10.596], [10.256, 10.184, 3.528], [7.777, 5.103, 8.711], [5.293, 0.009, 4.217], [3.057, 9.969, 0.437], [1.226, 9.29, 10.612], [2.646, 4.519, 10.174], [6.864, 8.529, 6.605], [8.426, 2.754, 6.384], [0.6, 10.12, 1.644], [8.5, 9.562, 8.487], [8.219, 0.391, 10.89], [4.808, 5.567, 0.566], [8.584, 1.065, 8.377], [1.49, 10.109, 6.327], [9.872, 5.113, 10.193], [3.427, 9.436, 4.233], [3.169, 7.484, 10.612], [7.309, 6.509, 4.866], [0.292, 0.818, 3.03], [3.561, 9.809, 9.32], [8.456, 2.916, 10.176], [6.503, 6.344, 2.358], [0.124, 4.436, 2.922], [1.252, 0.404, 11.267], [1.41, 2.32, 9.378], [5.935, 6.1, 7.038], [5.29, 5.488, 9.493], [0.647, 6.29, 9.39], [5.194, 2.025, 2.545], [0.931, 5.835, 0.586], [6.834, 7.571, 9.022], [7.235, 1.671, 4.122], [11.08, 9.734, 8.541], [3.797, 2.929, 8.411], [9.922, 0.527, 5.404], [9.754, 4.073, 1.018], [6.767, 0.65, 6.458], [6.265, 4.177, 3.882], [4.781, 0.728, 9.366], [5.899, 9.032, 3.156], [1.763, 4.407, 7.691], [0.831, 7.528, 6.965], [10.031, 9.403, 5.939]], "Si": [[2.383, 3.532, 8.89], [1.46, 10.402, 0.32], [6.194, 9.539, 1.623], [9.489, 10.525, 4.911], [6.468, 6.06, 8.554], [5.082, 2.318, 9.173], [7.152, 5.542, 3.59], [5.228, 6.85, 1.502], [4.766, 0.459, 2.684], [9.803, 9.162, 9.349], [6.268, 7.191, 5.892], [7.06, 8.938, 8.177], [4.619, 10.796, 8.599], [7.542, 1.784, 7.354], [5.602, 4.728, 10.896], [8.832, 10.714, 0.327], [6.773, 0.3, 4.88], [10.535, 6.131, 9.121], [10.997, 11.046, 2.397], [0.586, 1.735, 10.646], [4.519, 8.347, 3.754], [6.501, 2.749, 3.129], [0.779, 4.045, 4.355], [2.875, 9.059, 10.557], [8.358, 4.504, 10.123], [8.987, 1.431, 9.903], [8.925, 3.711, 2.338]], "Ti": [[1.942, 1.374, 3.569], [0.09, 9.171, 6.9], [9.709, 2.295, 5.13], [3.057, 10.606, 5.638], [1.945, 6.103, 10.638], [0.046, 4.342, 1.146], [0.73, 5.715, 6.934]]}}, "run_times": ["melt and quench on the learned potential PET-MAD-S 1.6 (with VASP's single points, to correct its pressure), 6 runs (99 to 102 atoms): 5,680 to 7,002 s each on 4 vCPUs (AMD EPYC, Intel Xeon).", "r²SCAN+rVV10 relaxation in VASP, 6 runs (99 to 102 atoms): 260 to 1,578 s each on 16 vCPUs (AMD EPYC, Intel Xeon).", "r²SCAN response to a field in VASP, 4 runs (99 to 102 atoms): 835 to 1,835 s each on 16 vCPUs (AMD EPYC, Intel Xeon).", "r²SCAN+rVV10 force constants in VASP, 4 runs (99 to 102 atoms): 599 to 1,009 s each on 16 vCPUs (AMD EPYC).", "r²SCAN+rVV10 elastic constants in VASP, 6 runs (99 to 102 atoms): 783 to 1,537 s each on 16 vCPUs (AMD EPYC, Intel Xeon).", "HSE06 levels in VASP, 4 runs (99 to 102 atoms): 143 to 212 s each on 16 vCPUs (AMD EPYC).", "r²SCAN optical spectrum in VASP, 4 runs (99 to 102 atoms): 627 to 891 s each on 16 vCPUs (AMD EPYC).", "r²SCAN response to a field in VASP (again, by damped steps, as the Born charges had missed their sum rule), 2 runs (99 to 102 atoms): 1,043 to 1,167 s each on 16 vCPUs (Intel Xeon)."]}